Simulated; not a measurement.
{"formula": "ScTi2Ir2", "space_group": "Cmcm", "property": "orbital make-up of the electronic states", "method": {"name": "r²SCAN, with Löwdin's projections of the states", "program": "our DFT code", "known_error": "In our tests on 61 crystals, our DFT code and VASP agreed within 0.05 eV on a centre and 1 point on a share nine times in ten, but another choice of orbitals often changes a share by 10 to 60% of itself, and typically moves a centre by 0.1 eV, or by 0.3 for an early metal's d and 0.7 for a metal's p."}, "notes": ["Our DFT code projects the states on free atoms' orbitals, made orthogonal by Löwdin's method, and our own script averages over energy, so counts and shares are approximate.", "A shell's centre is the mean energy of the middle 80% of its filled states, over all its element's atoms, and its marks are the means around their 10% and 90% points. Its count includes its share of the bonds, so a formally empty shell has one too.", "Energies are from the Fermi level, and states are counted down to −12 eV, or −17 for Sc 3d and Ti 3d. A shell may have gaps between its marks, so its centre is a mean and needn't be a level. Weight in a distant band can pull a mark far out, and the centre too.", "Densities of states are of both spins, and are converged to about 5%, except beside narrow peaks and in dips. Those at the Fermi level are averaged over about 0.1 eV, so beside a steep edge they take in its tail.", "The rest of the states lies in shells that aren't named, such as most elements' outer s, or in no orbital, as between the atoms. Most metals' empty p shells aren't projected on, so their neighbours' counts and shares take in part of that weight.", "The d shell of Sc is wide enough to take in part of the neighbours' states, so its weight in the filled states and at the Fermi level can be too high.", "These states are calculated without spin–orbit coupling, which would split Ir 5d.", "The remaining notes are on the crystal's structure and ground state.", "r²SCAN can give a metal moments that are too large, or that the real one lacks, and can choose the wrong order."], "caution": "The crystal's structure or ground state is in some doubt; see the notes after the results.", "values": {"filled_shells": {"Sc 3d": {"electrons_per_atom": 1.9, "centre_eV": -2.75, "lower_mark_eV": -5.0, "upper_mark_eV": -0.6}, "Ti 3d": {"electrons_per_atom": 2.9, "centre_eV": -2.29, "lower_mark_eV": -5.0, "upper_mark_eV": -0.4}, "Ir 5d": {"electrons_per_atom": 8.0, "centre_eV": -3.63, "lower_mark_eV": -5.1, "upper_mark_eV": -2.0}}, "states_at_the_fermi_level_per_eV_per_atom": 0.55, "mean_states_per_eV_per_atom_in_ranges_from_the_fermi_level": {"−1.5 to 0 eV": 0.57, "−0.3 to 0 eV": 0.49, "0 to 0.3 eV": 0.72, "0 to 1.5 eV": 1.33}, "shares_at_the_fermi_level_percent": {"Ti 3d": 48, "Ir 5d": 26, "Sc 3d": 10, "the rest": 15}, "states_at_the_fermi_level_per_eV_per_atom_of_its_element": {"Sc 3d": 0.28, "Ti 3d": 0.67, "Ir 5d": 0.36}}, "structure": {"cell": {"a": 3.223, "b": 22.485, "c": 4.418}, "sites": [["Sc", "4c", 0, 0.1461, 0.25], ["Ti", "4c", 0, 0.7581, 0.25], ["Ti", "4c", 0, 0.9518, 0.25], ["Ir", "4c", 0, 0.3557, 0.25], ["Ir", "4c", 0, 0.5445, 0.25]], "relaxed_in": "r²SCAN", "starting_structure": "a calculated one from the Alexandria database"}, "ground_state": {"method": "r²SCAN", "program": "our DFT code", "energy_above_hull_meV_per_atom": 95, "magnetic_order": "ferromagnetic", "kind_of_order_is_decided_in_this_method": false}, "notes_on_the_results": {"notes": ["Within 1.5 eV of the Fermi level the density of states, per eV and atom and averaged over about 0.1 eV, is highest (1.73) at +1.30 eV. Within 1.5 eV of the Fermi level it is lowest (0.47) at −0.15 eV.", "The remaining notes are on the crystal's structure and ground state.", "The magnetic order is undecided, since the lowest states are too close to rank with confidence."]}, "run_times": {"this_property": ["Our DFT code, r²SCAN single point with density of states, 2 runs (10 atoms, 6,615-point k-mesh for the density of states, spin-polarised): 3.1 min (968 k-points) and 5.5 min (3,468 k-points) on 16 vCPUs."]}}